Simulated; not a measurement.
{"formula": "Ta2Nb5Ni6", "space_group": "R-3m", "property": "relaxed structure and formation energy", "method": {"name": "r²SCAN", "program": "dft", "known_error": "On alloys and other crystals with few anions or none in our tests, it missed measured formation enthalpies by 0.05 eV per atom and volumes by 1.5% on average. Its competing phases and elements may have used any of our builds. Put on one zero, their energies agreed within 0.13 meV per atom in nine of ten, but about one magnetic run in fifty ended in another state."}, "notes": ["A learned potential took the relaxation's first steps, and DFT finished it. No distortion of lower symmetry was looked for, except any that an order of spins or orbitals brings, so the crystal may be unstable against one.", "The values with spin–orbit coupling rest on a further run, with no atom moved. All the others leave it out.", "The hull is built from a list of measured and predicted phases of these elements, in the same method. Most of those were relaxed by a learned potential and then loosely by DFT, which in a few left the potential's cell as it was.", "In our tests the cohesive energies of 22 transition metals missed by 0.4 eV per atom on average, and a compound carries its elements' errors in proportion.", "The states at the Fermi level are averaged over about 0.1 eV.", "A label such as Nb1 counts that element's sites, in the structure's order.", "The formation energy is relative to bcc Ta, bcc Nb and ferromagnetic fcc Ni.", "Our list of phases has no other structure of this formula, so none was compared."], "values": {"formation_energy_eV_per_atom": -0.227, "energy_above_hull_meV_per_atom": 7, "cohesive_energy_eV_per_atom": 6.07, "band_gap_eV": 0.0, "states_at_fermi_level_per_eV_per_atom": 1.02, "unenhanced_sommerfeld_coefficient_mJ_per_K2_per_mol_of_atoms": 2.4, "density_g_per_cm3": 10.54, "volume_Å3_per_atom": 14.28, "magnetic_order": "none", "formation_energy_with_spin_orbit_eV_per_atom": -0.229, "band_gap_with_spin_orbit_eV": 0.0, "states_at_fermi_level_with_spin_orbit_per_eV_per_atom": 1.02, "dimensions_of_bonding": 3, "is_polar": false, "nearest_neighbours_Å": {"Ni–Ni": 2.41, "Nb–Ni": 2.55, "Nb–Nb": 2.58, "Ta–Ni": 2.7}, "neighbours": {"Ta": "6 Ni (3 at 2.70 and 3 at 2.78 Å), 3 Ta at 2.84 Å and 6 Nb (3 at 3.09 and 3 at 3.14 Å)", "Nb1": "6 Ni at 2.55 Å and 6 Nb at 2.86 Å [icosahedron]", "Nb2": "7 Nb (1 at 2.81, 3 at 2.86 and 3 at 2.92 Å) and 9 Ni (3 at 2.83 and 6 at 3.02 Å)", "Nb3": "2 Nb at 2.58 and 2.81 Å, 6 Ni at 2.67 Å and 6 Ta (3 at 3.09 and 3 at 3.14 Å)", "Ni": "4 Ni (2 at 2.41 and 2 at 2.50 Å), 6 Nb at 2.55 to 3.02 Å and 2 Ta at 2.70 and 2.78 Å [icosahedron]"}, "lowest_mixture_of_other_formulas": [{"formula": "TaNb6Ni6", "space_group": "R-3m", "share_of_atoms": 0.75, "formation_energy_eV_per_atom": -0.224, "structure_is_by_analogy": true}, {"formula": "Ta5Nb2Ni6", "space_group": "R-3m", "share_of_atoms": 0.25, "formation_energy_eV_per_atom": -0.262, "structure_is_by_analogy": true}], "energy_above_that_mixture_meV_per_atom": 7}, "structure": {"cell": {"a": 4.909, "c": 26.686}, "sites": [["Ta", "6c", 0, 0, 0.1644], ["Nb", "3a", 0, 0, 0], ["Nb", "6c", 0, 0, 0.3466], ["Nb", "6c", 0, 0, 0.4517], ["Ni", "18h", 0.1638, 0.8362, 0.7455]], "relaxed_in": "r²SCAN", "before_relaxation": {"source": "a guess, made by putting other elements into another crystal's structure, and relaxing or resizing it with learned potentials", "space_group": "R-3m", "cell": {"a": 4.934, "c": 26.671}, "sites": [["Ta", "6c", 0, 0, 0.165], ["Nb", "3a", 0, 0, 0], ["Nb", "6c", 0, 0, 0.345], ["Nb", "6c", 0, 0, 0.4515], ["Ni", "18h", 0.1641, 0.8359, 0.7463]]}}, "notes_on_the_results": {"notes": ["The relaxed crystal is itself among the listed phases, one built by analogy with a form of Ta₂Nb₅Co₆.", "No lower state came from starting with parallel or opposed spins."]}, "run_times": {"relaxation_and_ground_state": ["The learned potential PET-OMat, first guess at the structure, which DFT may not use (13 atoms): 11 s on 4 vCPUs (AMD EPYC).", "r²SCAN single point, 16 runs (13 atoms): from 9 s (256 k-points, light settings) to 36 s (196 k-points, spin-polarised, light settings) on 4 vCPUs (AMD EPYC), summing to 5.9 min.", "r²SCAN single point, 5 runs (spin-polarised, light settings): from 15 s (13 atoms, 196 k-points) to 37 s (26 atoms, 128 k-points) on 16 vCPUs (AMD EPYC), summing to 1.9 min.", "r²SCAN relaxation (13 atoms, 256 k-points, 6 steps): 12 s on 16 vCPUs (AMD EPYC).", "r²SCAN single point with band energies (13 atoms, 256 k-points, bands at 150 k-points): 14 s on 16 vCPUs (AMD EPYC).", "r²SCAN single point with density of states (13 atoms, 108 k-points, 864-point k-mesh for the density of states): 10 s on 16 vCPUs (AMD EPYC).", "r²SCAN+SOC single point with density of states (13 atoms, 108 k-points, 864-point k-mesh for the density of states): 27 s on 16 vCPUs (AMD EPYC).", "Together these used 72 vCPU-minutes."]}}